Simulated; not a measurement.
{"series": "Guests put into the same voids of amorphous TaN, in which only the guest changes", "guest": "Pd", "host": "amorphous TaN", "what": "One extra Pd atom, put in turn into each cell's roomiest void and the roomiest that lies 4.5 Å or more from that, and the lowest way that was found out of the place in which it comes to rest. That can be the site of a host atom, which it has pushed away. These are single hops, often uphill or with neighbours moving too, and not a path across the film.", "method": "Plane-wave PAW DFT in our DFT code, in neutral cells at the host's own lattice, with a Gaussian smearing of 0.1 eV and no vibrational terms. r²SCAN relaxed the atoms to about 0.025 eV/Å, and ran climbing-image elastic bands to 0.06, at the one k-point (¼, ¼, ¼) and without the program's default test that a top has only one unstable direction. Its energies are single points with a search for lower electronic states, on a shifted 2×2×2 mesh, with a smooth cutoff centred on 510 eV, and are extrapolated to no smearing. PBEsol and RPBE have the same structures, scaled to the host's volume in that functional, with no relaxation or search of their own, so a very low barrier can come out negative. They start from r²SCAN's state, or for a foreign guest from V to Ni afresh, with a moment on it.", "search": "The learned potential PET-MAD-S 1.6 let the guest fall, up to six times, to any lower state that it found within 2 Å or behind a barrier under 0.3 eV. It then pulled it in up to 16 directions until it rested in a well 2 Å or more away, and relaxed up to six of those paths. r²SCAN ran up to four of the lowest. From r²SCAN's start, another learned potential then made bands to up to 32 points around the guest, and r²SCAN ran up to three of the lowest. Where r²SCAN met a lower start, both searches proposed again from there, for up to six rounds in all. r²SCAN's lowest band from the last start that moves the guest 1.8 Å or more is given, with any that ends in a well preferred. In 2 of the voids a like guest's result pointed to a much lower path or site, so its path, or its whole structure with this guest in its place, was tried too, with more rounds from any lower start. ", "definitions": "The solution energy is the cell's with the guest, less the host's and that of an atom of the guest's element. Where the host relaxed to a lower state once the guest was taken out, that state is the reference (host_settled_by_eV). The barrier is the path's top over its start, and the top over the element is the sum of those two. Any settling of the glass along the path counts in its top and end. Where the guest's resting place includes the chief moves of a still lower state, which the same cell reached once a guest was taken out in another run, that one is the reference (host_settled_in_another_run_by_eV). An element's reference is its crystal, relaxed in each functional: face-centred cubic Pd (μB an atom: 0.4 in r²SCAN, 0.2 in PBEsol, 0.4 in RPBE, though the real metal is no magnet). A rate is (kT/h) exp(−barrier/kT), with that prefactor assumed, for a guest that is already at the start. It ignores the hop back, and so is no rate of diffusion. Neighbours lie within 0.45 Å of the sum of the two covalent radii. Charges and volumes are Bader's, and are null where the program warned of unstable basins at or beside the guest, and for Be, whose charges proved erratic. Moments are Hirshfeld's, and in a host that is otherwise no magnet a small one on the cell alone may be an artefact. atoms_near lists those within 3.6 Å of the guest, by their x, y and z from it in Å. band is at the one k-point, and gives each image's distance of the guest from its start in Å, and its energy in eV. Of the other bands, an unfinished one was usually stopped as too high, so its top is no saddle, and one to no well ends under 0.05 eV below its top. band's_warnings are the program's own codes. estimated_change_at_a_relaxed_volume_eV comes from the pressures and the bulk modulus, and isn't included in any value.", "lab_check": "This missed its check. It rests on three loose measurements of Cu's activation energy, with a mark of 25% on average. The last probably includes the energy of solution, and our mean top over the element is 58% under it. We found no value that we could use for amorphous Ta–N, Ta–Si–N, Ti–Si–N, W–N or a carbide. In 32 scored cases in metallic glasses the same barrier was on average 53% off, and too low in all. So these single hops' barriers and rates shouldn't be taken for those of long-range diffusion. No solution energy was checked.", "known_errors": "Sites differ, so in nitrides and carbides a case's mean solution energy has a standard error of about 0.24 eV (34% of its typical size), and its mean barrier one of 0.23 eV (18%). In other hosts those are 0.16 eV (26%) and 0.18 eV (16%). A missed path leaves a barrier too high, and a missed site leaves a solution energy too high and usually its barrier too low. A settling of the glass that no run exposed counts as binding, and leaves a solution energy too low. The later rounds of the search lowered the first round's top by over 0.1 eV in 161 of 791 voids. In 5% of hops the motion across the top is chiefly the host's, so the barrier of the guest's own step may differ. In 15 cases, a search twice as hard from another seed moved 90 solution energies by a mean of 0.24 eV (31% of their mean size): 22 down and 14 up by over 0.1 eV, and at worst by 2.0. It moved 88 barriers by a mean of 0.29 eV (22% of their mean size): 22 down and 24 up by over 0.1 eV, and at worst by 2.5. It moved those 15 cases' mean barriers by a mean of 0.16 eV (12% of their mean size). Going from the one k-point to the mesh moved 1309 barriers of voids and vacancies by a mean of 0.05 eV (5% of their mean size), and a 3×3×3 mesh then moved 16 voids' barriers by a mean of 0.02 eV (1% of their mean size). VASP's r²SCAN, on the same structures, differed from 23 barriers by a mean of 0.005 eV (0.5% of their mean size). The test of a top's order left 13 voids' barriers unchanged, 12 of them in metallic glasses. Three more, in trial cells of nitrides, gave no comparison, as the repeat found a lower start. No larger cell was tried.", "the_host": {"cells": "3 periodic cells with no surface, chosen from four or five for a low energy and no strong Bragg peak, though so small a cell can be partly ordered or demixed. Learned potentials quenched them from the melt (NEP89, under 1 GPa, at about 600 K/ps; PET-MAD-S 1.6 at about 300 K/ps), with springs to keep hot anions from pairing. The learned PET-MAD-S 1.6 annealed each briefly and kept whichever of 430 or more local disturbances, swaps of unlike atoms among them, lowered it, and r²SCAN relaxed it to about zero stress. Such a glass can still settle further, and a deposited film can be more porous, less pure or crystalline.", "atoms_in_a_cell": {"N": 56, "Ta": 56}, "in_r²SCAN_without_spin": {"density_g_cm3": 13.41, "one_cell's_rough_bulk_modulus_GPa": 250, "states_at_the_Fermi_level_per_eV_and_atom": 0.26, "mean_Bader_charges_e": {"N": -1.7, "Ta": 1.7}}}, "over_the_voids": {"solution_energy_eV": {"count": 6, "mean": {"r²SCAN": 0.27, "PBEsol": 0.07, "RPBE": 0.38}, "r²SCAN's_range": [-0.8], "r²SCAN's_standard_error": 0.32, "methods'_agreement_beyond_0.05_eV": {"on_each_member's_sign": {"agree": 4, "disagree": 2}, "on_each_pair's_order": {"agree": 13, "disagree": 1, "too_close_to_tell": 1}}}, "barrier_eV": {"count": 6, "mean": {"r²SCAN": 2.2, "PBEsol": 2.19, "RPBE": 2.03}, "r²SCAN's_range": [3.22], "r²SCAN's_standard_error": 0.35, "methods'_agreement_beyond_0.05_eV": {"on_each_member's_sign": {"agree": 6, "disagree": 0}, "on_each_pair's_order": {"agree": 12, "disagree": 1, "too_close_to_tell": 2}}}, "top_over_the_element_eV": {"count": 6, "mean": {"r²SCAN": 2.46, "PBEsol": 2.26, "RPBE": 2.41}, "r²SCAN's_range": [3.22], "r²SCAN's_standard_error": 0.18, "methods'_agreement_beyond_0.05_eV": {"on_each_member's_sign": {"agree": 6, "disagree": 0}, "on_each_pair's_order": {"agree": 9, "disagree": 5, "too_close_to_tell": 1}}}}, "voids": [{"cell": 1, "doubts": ["Some of these results are doubtful; see the notes after them."], "solution_energy_eV": {"r²SCAN": 0.13, "PBEsol": -0.08, "RPBE": 0.24}, "barrier_eV": {"r²SCAN": 2.33, "PBEsol": 2.45, "RPBE": 2.04}, "top_over_the_element_eV": {"r²SCAN": 2.46, "PBEsol": 2.37, "RPBE": 2.27}, "end_over_start_eV": {"r²SCAN": 2.24, "PBEsol": 2.39, "RPBE": 1.98}, "log10_of_the_hop's_rate_per_s": {"100 °C": {"r²SCAN": -18.5, "PBEsol": -20.2, "RPBE": -14.6, "spread": 5.6}, "400 °C": {"r²SCAN": -4.3, "PBEsol": -5.2, "RPBE": -2.1, "spread": 3.1}}, "host_settled_by_eV": {"r²SCAN": 0.46}, "in_r²SCAN": {"start's_distance_from_the_void_Å": 0.4, "at_the_start": {"neighbours": {"Ta": {"count": 8, "shortest_Å": 2.62, "mean_Å": 2.9}}, "charge_e": -0.62, "volume_Å³": 18.2, "moment_μB": 0.0}, "host_atoms_displaced_over_1_Å_at_the_start": {}, "rise_in_the_cell's_pressure_on_insertion_GPa": 0.72, "estimated_change_at_a_relaxed_volume_eV": {"solution_energy": -0.04, "barrier": -0.31}, "at_the_top": {"neighbours": {"N": {"count": 1, "shortest_Å": 2.18, "mean_Å": 2.18}, "Ta": {"count": 7, "shortest_Å": 2.38, "mean_Å": 2.83}}, "charge_e": -0.72, "volume_Å³": 19.7, "moment_μB": 0.0, "atoms_near": "N -0.27 1.85 1.11; Ta 1.27 -1.67 -1.12; Ta -1.67 1.78 -0.46; Ta 1.56 0.65 2.02; N -0.21 -2.83 0.29; N 0.04 -0.65 2.79; Ta 2.33 1.17 -1.31; Ta -1.28 0.90 2.55; N -1.43 1.20 -2.38; Ta 1.00 -2.27 1.84; N -0.58 -1.71 -2.51; Ta 0.13 0.05 -3.33; N 3.03 -0.88 -1.07; N -2.95 1.42 1.13; N 1.11 2.04 -2.73"}, "moving_most_across_the_top": "the guest", "at_the_end": {"neighbours": {"N": {"count": 1, "shortest_Å": 2.08, "mean_Å": 2.08}, "Ta": {"count": 7, "shortest_Å": 2.42, "mean_Å": 2.8}}, "charge_e": -0.84, "volume_Å³": 19.6, "moment_μB": 0.0}, "jump_Å": 2.75, "neighbours_left_behind": 5, "other_atoms_that_moved_over_1_Å": [], "band": [[0.0, 0.0], [0.1, 0.15], [0.4, 0.49], [0.9, 0.84], [1.3, 1.46], [1.9, 2.26], [2.2, 2.3], [2.6, 2.22], [2.8, 2.16]], "other_bands'_tops_eV": ["2.30", "2.30", "2.79 (unfinished)", "3.30 (unfinished)", "4.60 (unfinished)"], "moved_with_spin": false, "rise_in_the_cell's_pressure_from_start_to_top_GPa": 2.71}, "notes_on_the_results": {"doubts": ["The host settled by 0.5 eV around this guest, so its cell is no longer quite the one that other guests met."]}}, {"cell": 1, "solution_energy_eV": {"r²SCAN": -0.8, "PBEsol": -0.93, "RPBE": -0.68}, "barrier_eV": {"r²SCAN": 3.22, "PBEsol": 3.23, "RPBE": 2.92}, "top_over_the_element_eV": {"r²SCAN": 2.42, "RPBE": 2.24}, "end_over_start_eV": {"r²SCAN": 2.65, "PBEsol": 2.53, "RPBE": 2.4}, "log10_of_the_hop's_rate_per_s": {"100 °C": {"r²SCAN": -30.6, "PBEsol": -30.8, "RPBE": -26.5, "spread": 4.3}, "400 °C": {"r²SCAN": -11.0, "PBEsol": -11.1, "RPBE": -8.7, "spread": 2.4}}, "host_settled_in_another_run_by_eV": {"r²SCAN": 0.23}, "in_r²SCAN": {"start's_distance_from_the_void_Å": 0.5, "at_the_start": {"neighbours": {"N": {"count": 1, "shortest_Å": 2.29, "mean_Å": 2.29}, "Ta": {"count": 10, "shortest_Å": 2.65, "mean_Å": 3.11}}, "volume_Å³": 20.5, "moment_μB": 0.0}, "host_atoms_displaced_over_1_Å_at_the_start": {"N": 4}, "rise_in_the_cell's_pressure_on_insertion_GPa": 0.86, "estimated_change_at_a_relaxed_volume_eV": {"solution_energy": -0.02, "barrier": -0.16}, "at_the_top": {"neighbours": {"N": {"count": 2, "shortest_Å": 2.3, "mean_Å": 2.33}, "Ta": {"count": 6, "shortest_Å": 2.58, "mean_Å": 2.85}}, "charge_e": -0.59, "volume_Å³": 21.4, "moment_μB": 0.0, "atoms_near": "N 0.55 1.50 1.65; N -2.22 -0.52 -0.57; Ta -1.22 0.11 -2.26; Ta 2.20 0.09 1.51; Ta -0.80 0.40 2.52; Ta 1.55 -2.22 -0.54; Ta -1.42 -2.47 -0.62; N 1.93 -1.93 1.52; N 3.00 -0.84 -0.58; N -2.39 1.37 1.63; N 0.33 -2.50 -2.12; N -0.51 1.90 -2.91; Ta -3.26 -0.67 1.16; N -0.42 -1.42 3.25; N -0.90 3.48 -0.26"}, "moving_most_across_the_top": "N, 3.5 Å from the guest", "at_the_end": {"neighbours": {"N": {"count": 2, "mean_Å": 2.36}, "Ta": {"count": 6, "shortest_Å": 2.56, "mean_Å": 2.83}}, "charge_e": -0.5, "volume_Å³": 19.5, "moment_μB": 0.0}, "jump_Å": 1.96, "neighbours_left_behind": 6, "other_atoms_that_moved_over_1_Å": ["N 2.0", "N 1.3", "N 1.3", "Ta 1.2", "N 1.1"], "band": [[0.0, 0.0], [0.1, 0.44], [0.1, 0.85], [0.2, 1.43], [0.2, 2.11], [0.2, 2.08], [0.6, 2.26], [1.6, 2.86], [1.9, 3.21], [2.0, 2.86], [2.0, 2.65]], "other_bands'_tops_eV": ["4.18 (unfinished)", "4.19 (unfinished)", "4.37 (unfinished)", "4.45 (unfinished)", "5.54 (unfinished)"], "moved_with_spin": false, "rise_in_the_cell's_pressure_from_start_to_top_GPa": 2.1}}, {"cell": 2, "took_the_site_of_a_host_atom": "N", "solution_energy_eV": {"r²SCAN": -0.23, "PBEsol": -0.38, "RPBE": -0.16}, "end_over_start_eV": {"PBEsol": 2.13, "RPBE": 2.32}, "log10_of_the_hop's_rate_per_s": {"100 °C": {"r²SCAN": -22.0, "PBEsol": -20.2, "RPBE": -22.5, "spread": 2.3}, "400 °C": {"r²SCAN": -6.2, "PBEsol": -5.2, "RPBE": -6.5, "spread": 1.3}}, "host_settled_in_another_run_by_eV": {"r²SCAN": 0.36}, "in_r²SCAN": {"start's_distance_from_the_void_Å": 3.5, "at_the_start": {"neighbours": {"N": {"count": 2, "shortest_Å": 2.45, "mean_Å": 2.46}, "Ta": {"count": 7, "shortest_Å": 2.53, "mean_Å": 2.7}}, "charge_e": -1.12, "volume_Å³": 20.1, "moment_μB": 0.0}, "host_atoms_displaced_over_1_Å_at_the_start": {"N": 2}, "rise_in_the_cell's_pressure_on_insertion_GPa": 2.57, "estimated_change_at_a_relaxed_volume_eV": {"solution_energy": -0.11, "barrier": 0.06}, "at_the_top": {"neighbours": {"N": {"count": 3, "shortest_Å": 2.17, "mean_Å": 2.3}, "Ta": {"count": 7, "shortest_Å": 2.67, "mean_Å": 3.02}}, "charge_e": 0.07, "volume_Å³": 16.6, "moment_μB": 0.0}, "moving_most_across_the_top": "the guest", "at_the_end": {"neighbours": {"N": {"count": 4, "shortest_Å": 2.24, "mean_Å": 2.4}, "Ta": {"count": 8, "shortest_Å": 2.77, "mean_Å": 3.0}}, "charge_e": 0.03, "volume_Å³": 15.8, "moment_μB": 0.0}, "jump_Å": 3.86, "neighbours_left_behind": 8, "other_atoms_that_moved_over_1_Å": [], "band": [[0.0, 0.0], [0.5, 0.49], [1.1, 1.35], [1.9, 2.11], [2.4, 2.46], [3.1, 2.62], [3.5, 2.47], [3.9, 2.34]], "other_bands'_tops_eV": ["2.62", "2.96", "3.13 (unfinished)", "3.54 (unfinished)"], "moved_with_spin": false, "rise_in_the_cell's_pressure_from_start_to_top_GPa": -0.8}}, {"cell": 2, "solution_energy_eV": {"PBEsol": 0.97, "RPBE": 1.37}, "barrier_eV": {"PBEsol": 0.53}, "top_over_the_element_eV": {"PBEsol": 1.5}, "end_over_start_eV": {"PBEsol": 0.4, "RPBE": 0.33}, "log10_of_the_hop's_rate_per_s": {"100 °C": {"r²SCAN": 4.2, "PBEsol": 5.7, "RPBE": 6.0, "spread": 1.8}, "400 °C": {"r²SCAN": 8.4, "PBEsol": 9.2, "RPBE": 9.3, "spread": 0.9}}, "in_r²SCAN": {"start's_distance_from_the_void_Å": 1.2, "at_the_start": {"neighbours": {"N": {"count": 2, "shortest_Å": 2.08, "mean_Å": 2.1}, "Ta": {"count": 7, "shortest_Å": 2.63, "mean_Å": 2.9}}, "charge_e": -0.09, "volume_Å³": 16.7, "moment_μB": 0.0}, "host_atoms_displaced_over_1_Å_at_the_start": {}, "rise_in_the_cell's_pressure_on_insertion_GPa": 1.11, "estimated_change_at_a_relaxed_volume_eV": {"solution_energy": -0.03, "barrier": -0.05}, "at_the_top": {"neighbours": {"N": {"count": 3, "shortest_Å": 2.06, "mean_Å": 2.11}, "Ta": {"count": 6, "shortest_Å": 2.53, "mean_Å": 2.84}}, "charge_e": -0.03, "volume_Å³": 15.9, "moment_μB": 0.0}, "moving_most_across_the_top": "the guest", "at_the_end": {"neighbours": {"N": {"count": 3, "shortest_Å": 2.06, "mean_Å": 2.2}, "Ta": {"count": 8, "shortest_Å": 2.58, "mean_Å": 2.97}}, "charge_e": -0.13, "volume_Å³": 16.1, "moment_μB": 0.0}, "jump_Å": 2.63, "neighbours_left_behind": 5, "other_atoms_that_moved_over_1_Å": [], "band": [[0.0, 0.0], [0.8, 0.29], [1.3, 0.67], [2.1], [2.7, 0.53], [2.7, 0.71], [2.6, 0.61]], "band's_warnings": ["neb_end_point"], "other_bands'_tops_eV": ["0.75", "0.98 (unfinished)", "1.87 (unfinished)", "2.11 (unfinished)"], "proposed_paths_that_gave_no_band": 1, "moved_with_spin": false, "rise_in_the_cell's_pressure_from_start_to_top_GPa": 0.83}}, {"cell": 3, "solution_energy_eV": {"r²SCAN": 1.12, "PBEsol": 1.09}, "barrier_eV": {"r²SCAN": 2.1, "PBEsol": 2.24, "RPBE": 1.93}, "top_over_the_element_eV": {"r²SCAN": 3.22, "PBEsol": 3.33, "RPBE": 3.18}, "end_over_start_eV": {"r²SCAN": 1.33, "PBEsol": 1.72, "RPBE": 1.11}, "log10_of_the_hop's_rate_per_s": {"100 °C": {"r²SCAN": -15.5, "PBEsol": -17.4, "RPBE": -13.2, "spread": 4.2}, "400 °C": {"r²SCAN": -2.6, "PBEsol": -3.6, "RPBE": -1.3, "spread": 2.3}}, "in_r²SCAN": {"start's_distance_from_the_void_Å": 1.3, "at_the_start": {"neighbours": {"N": {"count": 1, "shortest_Å": 2.27, "mean_Å": 2.27}, "Ta": {"count": 6, "shortest_Å": 2.51, "mean_Å": 2.83}}, "charge_e": -0.58, "volume_Å³": 19.5, "moment_μB": 0.0}, "host_atoms_displaced_over_1_Å_at_the_start": {"N": 1}, "rise_in_the_cell's_pressure_on_insertion_GPa": 2.21, "estimated_change_at_a_relaxed_volume_eV": {"solution_energy": -0.09, "barrier": -0.12}, "at_the_top": {"neighbours": {"N": {"count": 3, "shortest_Å": 2.04, "mean_Å": 2.12}, "Ta": {"count": 6, "shortest_Å": 2.56, "mean_Å": 2.81}}, "charge_e": -0.03, "volume_Å³": 15.6, "moment_μB": 0.0}, "moving_most_across_the_top": "the guest", "at_the_end": {"neighbours": {"N": {"count": 2, "shortest_Å": 1.99, "mean_Å": 2.1}, "Ta": {"count": 8, "shortest_Å": 2.56, "mean_Å": 2.8}}, "charge_e": -0.57, "volume_Å³": 16.6, "moment_μB": 0.0}, "jump_Å": 3.97, "neighbours_left_behind": 6, "other_atoms_that_moved_over_1_Å": ["N 1.4", "N 1.1", "Ta 1.0"], "band": [[0.0, 0.0], [0.9, 0.49], [1.2, 0.03], [1.4, 0.39], [1.6, 0.81], [2.9], [4.0, 1.56]], "other_bands'_tops_eV": ["3.17", "3.17 (unfinished)"], "moved_with_spin": false, "rise_in_the_cell's_pressure_from_start_to_top_GPa": 1.19}}, {"cell": 3, "solution_energy_eV": {"r²SCAN": 0.14, "PBEsol": -0.25, "RPBE": 0.27}, "barrier_eV": {"PBEsol": 2.25, "RPBE": 2.14}, "top_over_the_element_eV": {"r²SCAN": 2.45, "PBEsol": 2.0, "RPBE": 2.41}, "end_over_start_eV": {"r²SCAN": 2.25, "PBEsol": 2.22, "RPBE": 2.08}, "log10_of_the_hop's_rate_per_s": {"100 °C": {"r²SCAN": -18.3, "PBEsol": -17.5, "RPBE": -16.1, "spread": 2.2}, "400 °C": {"r²SCAN": -4.1, "PBEsol": -3.7, "RPBE": -2.9, "spread": 1.2}}, "in_r²SCAN": {"start's_distance_from_the_void_Å": 0.8, "at_the_start": {"neighbours": {"Ta": {"count": 8, "shortest_Å": 2.6, "mean_Å": 2.86}}, "charge_e": -0.98, "volume_Å³": 19.3, "moment_μB": 0.0}, "host_atoms_displaced_over_1_Å_at_the_start": {"N": 3}, "rise_in_the_cell's_pressure_on_insertion_GPa": 0.92, "estimated_change_at_a_relaxed_volume_eV": {"solution_energy": -0.02, "barrier": -0.06}, "at_the_top": {"neighbours": {"N": {"count": 1, "shortest_Å": 2.27, "mean_Å": 2.27}, "Ta": {"count": 7, "shortest_Å": 2.58, "mean_Å": 2.86}}, "charge_e": -0.74, "volume_Å³": 19.6, "moment_μB": 0.0}, "moving_most_across_the_top": "the guest", "at_the_end": {"neighbours": {"N": {"count": 1, "shortest_Å": 2.3, "mean_Å": 2.3}, "Ta": {"count": 7, "shortest_Å": 2.52, "mean_Å": 2.85}}, "charge_e": -0.86, "volume_Å³": 20.1, "moment_μB": 0.0}, "jump_Å": 2.39, "neighbours_left_behind": 4, "other_atoms_that_moved_over_1_Å": ["Ta 1.5"], "band": [[0.0, 0.0], [0.2, 0.37], [0.5, 1.47], [0.8, 2.08], [1.0, 2.1], [1.1, 2.14], [1.3, 2.09], [1.4, 2.1], [1.5, 2.07], [2.0, 2.19], [2.4, 2.14]], "other_bands'_tops_eV": ["2.61", "2.76", "2.85", "2.86", "2.98"], "moved_with_spin": false, "rise_in_the_cell's_pressure_from_start_to_top_GPa": 1.08}}], "run_times": ["a search for paths on the learned potential PET-MAD-S 1.6 (113 atoms): 6,316 s on 16 vCPUs (AMD EPYC).", "r²SCAN relaxations and elastic bands in our DFT code, for a guest in a void, 14 runs (113 atoms): 20 to 165 s each on one H200.", "searches for saddles and their ends with a learned potential, and not DFT, 9 runs (113 atoms): 33 to 142 s each on one shared H100.", "a search for paths on the learned potential PET-MAD-S 1.6, 5 runs (113 atoms): 965 to 2,528 s each on 4 vCPUs (AMD EPYC).", "searches for lower electronic states, and single points in r²SCAN, PBEsol and RPBE, in our DFT code, 7 runs (112 to 113 atoms): 44 to 136 s each on one H100.", "searches for lower electronic states, and single points in r²SCAN, PBEsol and RPBE, in our DFT code (112 atoms): 1,075 s on 16 vCPUs (AMD EPYC).", "r²SCAN relaxations and elastic bands in our DFT code, for a guest in a void, 7 runs (113 atoms): 30 to 106 s each on one H100.", "searches for lower electronic states, and single points in r²SCAN, PBEsol and RPBE, in our DFT code, 2 runs (112 to 113 atoms): 43 to 122 s each on one H200.", "r²SCAN relaxation of an element's crystal in our DFT code (1 atoms): 9 s on 8 vCPUs (AMD EPYC).", "PBEsol relaxation of an element's crystal in our DFT code (1 atoms): 9 s on 8 vCPUs (AMD EPYC).", "RPBE relaxation of an element's crystal in our DFT code (1 atoms): 8 s on 8 vCPUs (AMD EPYC)."]}